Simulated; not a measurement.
{"formula": "La4RuPd", "space_group": "C2/c", "property": "orbital make-up of the electronic states", "method": {"name": "r²SCAN, with Löwdin's projections of the states", "program": "our DFT code", "known_error": "In our tests on 61 crystals, our DFT code and VASP agreed within 0.05 eV on a centre and 1 point on a share nine times in ten, but another choice of orbitals often changes a share by 10 to 60% of itself, and typically moves a centre by 0.1 eV, or by 0.3 for an early metal's d and 0.7 for a metal's p."}, "notes": ["Our DFT code projects the states on free atoms' orbitals, made orthogonal by Löwdin's method, and our own script averages over energy, so counts and shares are approximate.", "A shell's centre is the mean energy of the middle 80% of its filled states, over all its element's atoms, and its marks are the means around their 10% and 90% points. Its count includes its share of the bonds, so a formally empty shell has one too.", "Energies are from the Fermi level, and states are counted down to −12 eV, or −17 for La 5d. A shell may have gaps between its marks, so its centre is a mean and needn't be a level. Weight in a distant band can pull a mark far out, and the centre too.", "Densities of states are of both spins, and are converged to about 5%, except beside narrow peaks and in dips. Those at the Fermi level are averaged over about 0.1 eV, so beside a steep edge they take in its tail.", "The rest of the states lies in shells that aren't named, such as most elements' outer s, or in no orbital, as between the atoms. Most metals' empty p shells aren't projected on, so their neighbours' counts and shares take in part of that weight.", "The d shell of La is wide enough to take in part of the neighbours' states, so its weight in the filled states and at the Fermi level can be too high.", "The f shell of La is empty in the free atom, so its count is mixed in from other states, and its weight in the filled states and at the Fermi level depends much on the projection."], "structure": {"cell": {"a": 8.825, "b": 15.315, "c": 7.064, "beta": 127.29}, "sites": [["La", "8f", 0.2004, 0.2034, 0.2017], ["La", "8f", 0.2499, 0.0486, 0.7387], ["Ru", "4e", 0, 0.0904, 0.25], ["Pd", "4e", 0, 0.597, 0.25]], "relaxed_in": "r²SCAN", "starting_structure": "a calculated one from the Alexandria database"}, "values": {"filled_shells": {"La 5d": {"electrons_per_atom": 2.1, "centre_eV": -1.68, "lower_mark_eV": -3.4, "upper_mark_eV": -0.2}, "La 4f": {"electrons_per_atom": 0.2, "centre_eV": -1.95, "lower_mark_eV": -3.5, "upper_mark_eV": -0.2}, "Ru 4d": {"electrons_per_atom": 7.4, "centre_eV": -2.4, "lower_mark_eV": -2.9, "upper_mark_eV": -1.8}, "Pd 4d": {"electrons_per_atom": 9.2, "centre_eV": -3.69, "lower_mark_eV": -3.9, "upper_mark_eV": -3.3}}, "states_at_the_fermi_level_per_eV_per_atom": 1.07, "mean_states_per_eV_per_atom_in_ranges_from_the_fermi_level": {"−1.5 to 0 eV": 0.7, "−0.3 to 0 eV": 0.87, "0 to 0.3 eV": 1.12, "0 to 1.5 eV": 1.37}, "shares_at_the_fermi_level_percent": {"La 5d": 73, "La 4f": 7, "Ru 4d": 4, "Pd 4d": 2, "the rest": 15}, "states_at_the_fermi_level_per_eV_per_atom_of_its_element": {"La 5d": 1.17, "La 4f": 0.1, "Ru 4d": 0.26, "Pd 4d": 0.098}}, "ground_state": {"method": "r²SCAN", "program": "our DFT code", "energy_above_hull_meV_per_atom": 56, "magnetic_order": "none"}, "notes_on_the_results": {"notes": ["Within 1.5 eV of the Fermi level the density of states, per eV and atom and averaged over about 0.1 eV, is highest (1.79) at +1.30 eV. Within 1.5 eV of the Fermi level it is lowest (0.44) at −0.45 eV."]}, "run_times": {"this_property": ["Our DFT code, r²SCAN single point with density of states (12 atoms, 6×6×6 k-mesh, 11×11×11 k-mesh for the density of states): 2.7 min on 16 vCPUs (Intel Xeon)."]}}